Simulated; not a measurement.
{"formula": "InAlP2", "space_group": "P-4m2", "property": "a dopant's or impurity's charge states, levels and formation energy", "of": {"defect": "Ru on In's site"}, "series": ["Guests on In's site in InAlP2 (P-4m2)", "Ru on In's site in different crystals"], "results": {"r²SCAN": {"method": {"name": "r²SCAN supercell at one k-point, searched from several starting structures in PBEsol, corrected for its size, and set against HSE06's band edges, with the energies of the states that are stable or nearly so from a larger supercell of 96 atoms", "program": "VASP 6.6.1 for the supercells and the alignment of the band edges, and our DFT code for the host's permittivities, gap in HSE06 and competing phases, with our own scripts for the search, the relaxations and the size correction", "known_error": "As it's run here, against 33 measured levels of 4d and 5d metals on a site (21 in Si or Ge), this method was 0.18 eV off on average, or 14% of the gap (35% at worst), and mostly too high, where guessing mid-gap is 26% off. Any that it didn't find in the gap (5) count as at its edge. That passed our mark. The tests of the method as it's run here weren't blind: the calculation, and our rules for which values count, were refined after results on those cases had been seen, though nothing was fitted to them. Formation energies were checked only for 8 interstitial 3d metals in Si, and were 0.43 eV (16%) from measured ones on average, and mostly too low.", "formation_energies": "They are VASP's, all lowered by 0.03 eV, which is our DFT code's difference from it on single points at a charge of 0, each with its own elements. That is because VASP's PAW files here are lighter."}, "values": {"host_band_gap_in_HSE06_eV": 2.27, "stable_charges": [1, 0, -1, -2], "transition_levels": [{"charges": "+1/0", "above_valence_band_eV": 0.94, "below_conduction_band_eV": 1.33}, {"charges": "0/-1", "above_valence_band_eV": 1.53, "below_conduction_band_eV": 0.74}, {"charges": "-1/-2", "above_valence_band_eV": 2.11, "below_conduction_band_eV": 0.16}], "formation_energy_with_fermi_level_at_valence_band_top_eV": {"+2": 1.75, "+1": 1.6, "0": 2.54, "-1": 4.07, "-2": 6.18, "-3": 8.98}, "formation_energy_with_fermi_level_in_mid_gap_eV": 2.54, "growth_for_these_energies": {"favours_the_defect": "most", "chemical_potentials_from_elements_at_0_K_eV": {"Ru": -0.72, "In": -0.09}, "in_equilibrium_with": ["the phases into which the crystal would decompose, in its place", "solid RuIn₃ from the Materials Project", "solid InP from the Materials Project", "solid RuP₂ from the Materials Project"]}, "unpaired_electrons": {"+1": 0, "0": 1, "-1": null, "-2": null}, "capture_of_a_carrier": {"charge_before": 1, "captures": "electron", "zero_phonon_line_eV": 1.33, "relaxation_energy_eV": 0.23, "mean_phonon_energy_meV": 34, "huang_rhys_factor": 6.6, "classical_barrier_to_nonradiative_capture_eV": 1.35, "emission_peak_if_radiative_eV": 1.1, "emission_width_at_300_K_eV": 0.27}}, "bader_charges": {"method": "Bader's partition of r²SCAN's density in our DFT code, on VASP's structures and spins, in units of e. They are usually much smaller than formal charges.", "by_the_cell's_charge": {"+1": {"guest": 0.25, "atom_that_it_replaces": 0.97, "nearest_neighbours": [{"element": "P", "count": 4, "mean_charge": -1.24, "in_the_perfect_crystal": -1.58}]}, "0": {"guest": 0.23, "atom_that_it_replaces": 0.97, "nearest_neighbours": [{"element": "P", "count": 4, "mean_charge": -1.35, "in_the_perfect_crystal": -1.58}]}, "−1": {"guest": 0.19, "atom_that_it_replaces": 0.97, "nearest_neighbours": [{"element": "P", "count": 4, "mean_charge": -1.45, "in_the_perfect_crystal": -1.58}]}, "−2": {"guest": 0.14, "atom_that_it_replaces": 0.97, "nearest_neighbours": [{"element": "P", "count": 4, "mean_charge": -1.55, "in_the_perfect_crystal": -1.58}]}}}, "second_code": {"method": "Our DFT code repeated the stable states in r²SCAN as single points on VASP's structures and spins, with its own PAW files and its own energies of the elements. It then searched each for a lower electronic state, with the spin free and the atoms held. The structures, the band edges, any change in a larger supercell and any hydrogen-like estimate are taken from the first calculation, so those aren't checked.", "levels_above_valence_band": {"(+1/0)": {"VASP_eV": 0.94, "dft_eV": 0.94, "difference_as_percent_of_the_gap": 0.1}, "(0/−1)": {"VASP_eV": 1.53, "dft_eV": 1.52, "difference_as_percent_of_the_gap": -0.4}, "(−1/−2)": {"VASP_eV": 2.11, "dft_eV": 2.1, "difference_as_percent_of_the_gap": -0.5}}, "formation_energy_from_the_elements_in_mid_gap": {"VASP_eV": 1.94, "dft_eV": 1.91, "difference_as_percent": -1.5}, "search_by_charge": {"+1": "It found no state more than 0.05 eV lower.", "0": "It found no state more than 0.05 eV lower.", "−1": "It found no state more than 0.05 eV lower.", "−2": "It found no state more than 0.05 eV lower."}}, "g0w0": {"method": "Our DFT code ran G₀W₀ from r²SCAN, without spin–orbit coupling, on the host's own cell, with a k-mesh of 4×4×3, and on the defect's closed shells, with the supercell's 48 sites and one k-point. A closed shell's quasiparticle gives the level with the atoms held, and our own code corrects that for the cell's size, taking its charge as a point. VASP's energy of the relaxation that follows is added where an electron leaves, and subtracted where one arrives. A level that takes several electrons at once is the mean of its steps. These levels weren't converged in the cell's size or checked against measurements, and a d or f level can depend strongly on the functional from which G₀W₀ starts.", "host's_gap_eV": 2.49, "levels": {"(+1/0)": {"r²SCAN's_level_as_percent_of_HSE06's_gap": 41, "G₀W₀'s_level_above_its_valence_band_eV": 1.0, "as_percent_of_its_gap": 40, "steps": [{"from_charge": 1, "to_charge": 0, "G₀W₀'s_level_with_the_atoms_held_eV": 1.17, "r²SCAN's_relaxation_energy_eV": 0.23, "change_in_a_larger_supercell_eV": 0.05}]}}}}, "HSE06": {"method": {"name": "HSE06 supercell at one k-point, with the atoms relaxed from where r²SCAN left them after a search in PBEsol, and corrected for its size, with r²SCAN's changes of energy in a larger supercell of 96 atoms", "program": "Our DFT code, after the semilocal runs in VASP 6.6.1, with our own scripts for the search, the relaxations and the size correction", "known_error": "As it's run here, against 33 measured levels of 4d and 5d metals on a site (21 in Si or Ge), this method was 0.12 eV off on average, or 10% of the gap (32% at worst), and mostly too high, where guessing mid-gap is 26% off. Any that it didn't find in the gap (6) count as at its edge. That passed our mark. The tests of the method as it's run here weren't blind: the calculation, and our rules for which values count, were refined after results on those cases had been seen, though nothing was fitted to them."}, "values": {"host_band_gap_eV": 2.27, "stable_charges": [1, 0, -1, -2], "transition_levels": [{"charges": "+1/0", "above_valence_band_eV": 0.81, "below_conduction_band_eV": 1.45}, {"charges": "0/-1", "above_valence_band_eV": 1.43, "below_conduction_band_eV": 0.84}, {"charges": "-1/-2", "above_valence_band_eV": 2.04, "below_conduction_band_eV": 0.23}], "capture_of_a_carrier": {"charge_before": -1, "captures": "hole", "zero_phonon_line_eV": 1.43, "relaxation_energy_eV": 0.19, "mean_phonon_energy_meV": 37, "huang_rhys_factor": 5.0, "classical_barrier_to_nonradiative_capture_eV": 2.07, "emission_peak_if_radiative_eV": 1.24, "emission_width_at_300_K_eV": 0.25}}}, "DD-RSH-CAM": {"method": {"name": "DD-RSH-CAM supercell at one k-point, with the atoms relaxed from where r²SCAN left them after a search in PBEsol, and corrected for its size, with r²SCAN's changes of energy in a larger supercell of 96 atoms", "program": "Our DFT code, after the semilocal runs in VASP 6.6.1, with our own scripts for the search, the relaxations and the size correction", "known_error": "As it's run here, against 31 measured levels of 4d and 5d metals on a site (21 in Si or Ge), this method was 0.17 eV off on average, or 13% of the gap (32% at worst), and mostly too high, where guessing mid-gap is 25% off. Any that it didn't find in the gap (6) count as at its edge. That passed our mark. It gave no value for 2 more. The tests of the method as it's run here weren't blind: the calculation, and our rules for which values count, were refined after results on those cases had been seen, though nothing was fitted to them."}, "values": {"host_band_gap_eV": 2.38, "stable_charges": [1, 0, -1, -2], "transition_levels": [{"charges": "+1/0", "above_valence_band_eV": 0.84, "below_conduction_band_eV": 1.54}, {"charges": "0/-1", "above_valence_band_eV": 1.42, "below_conduction_band_eV": 0.95}, {"charges": "-1/-2", "above_valence_band_eV": 2.03, "below_conduction_band_eV": 0.34}], "capture_of_a_carrier": {"charge_before": -1, "captures": "hole", "zero_phonon_line_eV": 1.42, "relaxation_energy_eV": 0.2, "mean_phonon_energy_meV": 37, "huang_rhys_factor": 5.4, "classical_barrier_to_nonradiative_capture_eV": 1.88, "emission_peak_if_radiative_eV": 1.22, "emission_width_at_300_K_eV": 0.26}}}}, "agreement": "The functionals r²SCAN, HSE06 and DD-RSH-CAM agree that this defect can turn positive (a donor level) or negative (an acceptor level), and that it is stable at a charge of +1, 0, −1 and −2. A level counts here however deep it is, and needn't dope the crystal. Of the levels that can be compared, (−1/−2) differs most: r²SCAN, HSE06 and DD-RSH-CAM put it 93%, 90% and 85% of the way up their gaps, and differ by 8% of the gap. These results aren't independent: the hybrids start from r²SCAN's structures and spins, or from each other's, and try no other charge, and r²SCAN takes HSE06's band edges.", "formation_energy_from_the_elements_in_mid_gap": {"about": "The guest comes from its element at 0 K, and any atom that it replaces returns to its own, so no compound limits their chemical potentials. The Fermi level is in the middle of HSE06's gap, and each method has its own lowest charge there. The elements have r²SCAN's structures and magnetic orders in each method, but for weak moments and moves worth under 0.05 eV, and any change that r²SCAN found in a larger supercell is added in each. Unless it's noted otherwise, the r²SCAN and rev-vdW-DF2 values are VASP's, shifted by our DFT code's difference from it on single points in r²SCAN. The HSE06 value comes from the same code and supercells as its levels, with no dispersion forces. The rev-vdW-DF2 value comes from single points in VASP on r²SCAN's structures and spins, at each charge within 0.5 eV of the lowest in r²SCAN. HSE06's and rev-vdW-DF2's formation energies haven't been checked against measurements. HSE06's value rests on elemental Ru, and a hybrid is poorly suited to a metal with partly filled d bands.", "r²SCAN": {"program": "VASP, shifted towards our DFT code", "charge": 0, "energy_eV": 1.91}, "HSE06": {"program": "our DFT code", "charge": 0, "energy_eV": 1.64, "by_charge_with_fermi_level_at_valence_band_top_eV": {"+1": 0.83, "0": 1.64, "−1": 3.07, "−2": 5.11}}, "rev-vdW-DF2": {"program": "VASP, shifted towards our DFT code", "charge": 0, "energy_eV": 1.75}, "agreement": {"on_the_sign": "they agree", "spread_eV": 0.27, "spread_as_percent_of_the_mean_size": 15}}, "explaining_quantities": {"about": "These are for the first supercell, and the charges that came out stable, except those whose energy is only an estimate. Each functional relaxes from the last one's structure, and stops once it's predicted to gain under 8 meV more (16 in r²SCAN, after its first step), so distances may be a few hundredths of an Å off its own minimum, or still the last one's. One k-point can split bonds that should be equal, by as much as 6% for a soft centre in a narrow gap, and so a splitting of that size doesn't show a real distortion. A guest's move off its site may be false too. Orbitals are Kohn–Sham ones at the supercell's one k-point, which misses the band edges, and count from that functional's own valence-band top with no correction for the cell's charge, so they aren't transition levels. The nearest atoms needn't all be bonded.", "host_band_edges_on_r²SCAN's_structure_with_the_mean_potentials_aligned": {"r²SCAN": {"valence_band_top_eV": 0.0, "conduction_band_bottom_eV": 1.92}, "HSE06": {"valence_band_top_eV": -0.27, "conduction_band_bottom_eV": 2.0}}, "host_static_permittivity_in_r²SCAN_principal_values": [10.9, 10.9, 11.0], "r²SCAN": {"moments_and_shares": "within VASP's atomic spheres", "nearest_atoms_of_the_replaced_atom_Å": {"P": [2.54, 2.54, 2.54, 2.54]}, "by_charge": {"+1": {"nearest_atoms_Å": {"P": [2.3, 2.3, 2.3, 2.3]}, "guest_off_its_site_Å": 0.02, "largest_move_of_a_host_atom_Å": 0.25, "the_cell's_moment_μB": 0, "highest_filled_orbital": {"eV": -0.21, "percent_on_the_guest": 47}, "lowest_empty_orbital": {"eV": 0.88, "percent_on_the_guest": 60}}, "0": {"nearest_atoms_Å": {"P": [2.31, 2.32, 2.32, 2.32]}, "guest_off_its_site_Å": 0.01, "largest_move_of_a_host_atom_Å": 0.24, "the_cell's_moment_μB": 1, "moment_on_the_guest_μB": 0.57, "highest_filled_orbital": {"eV": 0.66, "percent_on_the_guest": 60}, "lowest_empty_orbital": {"eV": 1.29, "percent_on_the_guest": 67}}, "-1": {"is_settled": false, "nearest_atoms_Å": {"P": [2.31, 2.31, 2.36, 2.37]}, "guest_off_its_site_Å": 0.01, "largest_move_of_a_host_atom_Å": 0.25, "the_cell's_moment_μB": 2, "moment_on_the_guest_μB": 1.08, "highest_filled_orbital": {"eV": 1.14, "percent_on_the_guest": 58}, "lowest_empty_orbital": {"eV": 1.61, "percent_on_the_guest": 60}}, "-2": {"is_settled": false, "nearest_atoms_Å": {"P": [2.35, 2.35, 2.35, 2.35]}, "guest_off_its_site_Å": 0.02, "largest_move_of_a_host_atom_Å": 0.21, "the_cell's_moment_μB": 3, "moment_on_the_guest_μB": 1.6, "highest_filled_orbital": {"eV": 1.48, "percent_on_the_guest": 59}, "lowest_empty_orbital": {"eV": 1.97, "percent_on_the_guest": 59}}}}, "HSE06": {"moments_and_shares": "Hirshfeld's and Voronoi's, in our DFT code", "nearest_atoms_of_the_replaced_atom_Å": {"P": [2.54, 2.54, 2.54, 2.54]}, "by_charge": {"+1": {"nearest_atoms_Å": {"P": [2.29, 2.29, 2.29, 2.29]}, "guest_off_its_site_Å": 0.02, "largest_move_of_a_host_atom_Å": 0.26, "the_cell's_moment_μB": 0, "highest_filled_orbital": {"eV": -0.38, "percent_on_the_guest": 18}, "lowest_empty_orbital": {"eV": 1.33, "percent_on_the_guest": 35}}, "0": {"nearest_atoms_Å": {"P": [2.31, 2.32, 2.32, 2.32]}, "guest_off_its_site_Å": 0.02, "largest_move_of_a_host_atom_Å": 0.24, "the_cell's_moment_μB": 1, "moment_on_the_guest_μB": 0.62, "highest_filled_orbital": {"eV": 0.46, "percent_on_the_guest": 32}, "lowest_empty_orbital": {"eV": 1.74, "percent_on_the_guest": 34}}, "-1": {"nearest_atoms_Å": {"P": [2.31, 2.31, 2.38, 2.38]}, "guest_off_its_site_Å": 0.01, "largest_move_of_a_host_atom_Å": 0.25, "the_cell's_moment_μB": 2, "moment_on_the_guest_μB": 1.2, "highest_filled_orbital": {"eV": 1.0, "percent_on_the_guest": 32}, "lowest_empty_orbital": {"eV": 2.09, "percent_on_the_guest": 36}}, "-2": {"nearest_atoms_Å": {"P": [2.36, 2.36, 2.37, 2.37]}, "guest_off_its_site_Å": 0.01, "largest_move_of_a_host_atom_Å": 0.18, "the_cell's_moment_μB": 3, "moment_on_the_guest_μB": 1.8, "highest_filled_orbital": {"eV": 1.36, "percent_on_the_guest": 34}, "lowest_empty_orbital": {"eV": 2.48, "percent_on_the_guest": 16}}}}, "DD-RSH-CAM": {"moments_and_shares": "Hirshfeld's and Voronoi's, in our DFT code", "nearest_atoms_of_the_replaced_atom_Å": {"P": [2.54, 2.54, 2.54, 2.54]}, "by_charge": {"+1": {"nearest_atoms_Å": {"P": [2.28, 2.28, 2.28, 2.28]}, "guest_off_its_site_Å": 0.02, "largest_move_of_a_host_atom_Å": 0.27, "the_cell's_moment_μB": 0, "highest_filled_orbital": {"eV": -0.39, "percent_on_the_guest": 1}, "lowest_empty_orbital": {"eV": 1.53, "percent_on_the_guest": 34}}, "0": {"nearest_atoms_Å": {"P": [2.31, 2.32, 2.32, 2.32]}, "guest_off_its_site_Å": 0.02, "largest_move_of_a_host_atom_Å": 0.25, "the_cell's_moment_μB": 1, "moment_on_the_guest_μB": 0.72, "highest_filled_orbital": {"eV": 0.33, "percent_on_the_guest": 28}, "lowest_empty_orbital": {"eV": 1.89, "percent_on_the_guest": 33}}, "-1": {"nearest_atoms_Å": {"P": [2.31, 2.31, 2.39, 2.39]}, "guest_off_its_site_Å": 0.01, "largest_move_of_a_host_atom_Å": 0.24, "the_cell's_moment_μB": 2, "moment_on_the_guest_μB": 1.36, "highest_filled_orbital": {"eV": 0.86, "percent_on_the_guest": 28}, "lowest_empty_orbital": {"eV": 2.23, "percent_on_the_guest": 35}}, "-2": {"nearest_atoms_Å": {"P": [2.38, 2.38, 2.38, 2.38]}, "guest_off_its_site_Å": 0.01, "largest_move_of_a_host_atom_Å": 0.17, "the_cell's_moment_μB": 3, "moment_on_the_guest_μB": 1.99, "highest_filled_orbital": {"eV": 1.22, "percent_on_the_guest": 30}, "lowest_empty_orbital": {"eV": 2.67, "percent_on_the_guest": 9}}}}}, "structure": {"host": {"relaxed_in": "r²SCAN", "relaxed_by": "our DFT code", "cell": {"a": 4.016, "c": 5.694}, "sites": [["In", "1a", 0, 0, 0], ["Al", "1c", 0.5, 0.5, 0.5], ["P", "2g", 0, 0.5, 0.2724]], "starting_structure": "a calculated one, made by putting other elements into a structure from the Materials Project or the Crystallography Open Database and relaxing it with the learned potential PET-OMat"}, "defect_in_r²SCAN": {"supercell_vectors_Å": [[-4.016, -8.033, -5.694], [4.016, -8.033, 5.694], [-8.033, 4.016, 5.694]], "the_16_nearest_atoms_from_the_guest_by_charge_Å": {"+1": [["P", 0.0, -1.84, 1.37], ["P", 1.82, 0.0, -1.41], ["P", -1.82, 0.01, -1.41], ["P", -0.01, 1.85, 1.38], ["Al", 2.02, 1.96, 2.79], ["Al", 2.03, -1.97, 2.79], ["Al", -2.02, -1.97, 2.8], ["Al", 1.96, -2.02, -2.82], ["Al", -2.03, 1.97, 2.81], ["Al", -1.95, 2.03, -2.83], ["Al", -1.96, -2.02, -2.83], ["In", -3.99, 0.01, 0.03], ["Al", 1.98, 2.03, -2.81], ["In", 4.01, -0.02, -0.01], ["In", 0.0, -4.03, -0.05], ["In", 0.02, 4.03, -0.04]], "0": [["P", 0.01, -1.8, 1.45], ["P", 0.01, 1.8, 1.46], ["P", -1.79, -0.01, -1.48], ["P", 1.79, -0.02, -1.48], ["In", -3.92, 0.0, 0.0], ["In", 3.93, -0.01, -0.03], ["In", 0.03, 3.94, 0.0], ["In", 0.0, -3.95, 0.0], ["Al", -1.99, -1.98, 2.83], ["Al", -1.95, 2.0, -2.85], ["Al", -1.99, 1.97, 2.84], ["Al", 1.98, 1.99, -2.84], ["Al", 2.01, 1.97, 2.84], ["Al", 2.01, -1.98, 2.83], ["Al", -1.96, -2.02, -2.85], ["Al", 1.97, -2.01, -2.86]], "-1, not settled": [["P", -0.02, -1.77, 1.48], ["P", 0.01, 1.78, 1.47], ["P", -1.87, -0.01, -1.45], ["P", 1.87, 0.01, -1.45], ["In", -0.01, -3.91, 0.03], ["In", 0.0, 3.92, 0.03], ["In", -3.96, 0.01, -0.01], ["Al", -1.99, 1.97, -2.81], ["Al", 1.99, -1.96, -2.82], ["Al", -1.99, -1.97, -2.81], ["Al", -1.98, 1.97, 2.82], ["In", 3.98, 0.0, -0.04], ["Al", 1.98, -1.97, 2.83], ["Al", 2.0, 1.97, -2.81], ["Al", -1.99, -1.98, 2.83], ["Al", 1.99, 1.98, 2.83]], "-2, not settled": [["P", -0.01, -1.85, 1.44], ["P", -1.84, 0.01, -1.46], ["P", 1.83, 0.0, -1.47], ["P", -0.01, 1.86, 1.44], ["In", 3.94, 0.0, -0.08], ["In", -3.94, 0.01, -0.05], ["In", -0.01, -3.95, 0.03], ["Al", 1.95, 2.01, 2.79], ["Al", 1.95, -2.01, 2.79], ["Al", -1.96, -2.0, 2.79], ["In", -0.01, 3.95, 0.03], ["Al", -1.96, 2.01, 2.79], ["Al", 1.99, 1.95, -2.82], ["Al", -2.01, -1.95, -2.81], ["Al", -2.01, 1.96, -2.81], ["Al", 1.99, -1.96, -2.82]]}}}, "notes": {"on all the methods": ["Charges from +3 to −3 were calculated, in a supercell of 48 atoms whose images lie 10.6 Å apart. There, at one mean-value k-point, away from Γ, VASP relaxed 47 defect structures with PBEsol, and then, with r²SCAN, the best at each charge that the defect held. A relaxation stops, often at its first step in the second functional, once it is predicted to gain under 4 meV more in the first or 8 meV in the second (16 after its first step), and that gain is counted. One that runs out of steps may have up to 50 meV left. The size correction (after Kumagai and Oba) uses a static permittivity of 10.9 to 11.0 by axis. Of the structures in PBEsol, 20 began from random distortions, at charges of +2, +1, 0, −1 and −2. Where PBEsol left other forms near the best there, the lowest few were relaxed in r²SCAN too. That stage found no clearly lower state that is counted.", "Only the nearest neighbours are listed, so longer bonds may be left out.", "Every value leaves out spin–orbit coupling, which in r²SCAN narrows the host's gap by 0.05 eV (3%).", "The host was relaxed with its symmetry kept. On a coarser k-mesh that both codes took, VASP's gap with the supercell's PAW files differs from our DFT code's in HSE06 by +0.003 eV (+0.1%), and in DD-RSH-CAM by +0.011 eV (+0.5%).", "DD-RSH-CAM's share of exact exchange comes from the electronic permittivity in r²SCAN, and wasn't made self-consistent. Fitted to the screening in the random-phase approximation on r²SCAN's bands, its inverse range is 1.22 Å⁻¹.", "The search can still miss a lower structure. In 91 settled defects of a random sample, twelve further random starting structures at each charge that they held lowered the least energy at some Fermi level by over 0.1 eV in 11, in r²SCAN's first supercell. The median of those falls was 0.4 eV (17% of the gap), and the largest 1.9 eV. Counting unstable charges too, 27 of 424 states fell by over 0.1 eV. This record's values include no such further random structures.", "To scale any error here, 0.1 eV is 4.4% of this crystal's gap in HSE06. The tests and other runs of ours that the methods' notes cite mostly used earlier builds of the programs."], "on r²SCAN": ["Aligned by the mean electrostatic potential, HSE06's valence-band top lies 0.27 eV below r²SCAN's, and its conduction-band bottom 0.08 eV above r²SCAN's, whose gap is 1.92 eV with the supercell's settings. Unless it is said below, a deep level stays put while those edges move, so its depth changes by that edge's shift.", "With r²SCAN, VASP also relaxed the states that are stable or nearly so in a larger supercell, of 96 atoms whose images lie 13.9 Å apart, and corrected them likewise. That changed their energies by −0.03 eV at +2, +0.12 eV at +1, +0.17 eV at 0, +0.10 eV at −1 and 0.00 eV at −2. The results include those changes, while the structures and the relaxation that follows a capture are the first cell's. Any other charge takes the change of the nearest one that was repeated. Counting from the valence-band top, the first cell alone gave (+1/0) at 0.88 eV; (0/−1) at 1.60 eV; (−1/−2) at 2.20 eV. A still larger cell might move the formation energy by up to as much again, either way.", "At a charge of −1, with two unpaired electrons and 80% of the atoms' spin on one Ru, it has 4 P at 2.31 to 2.37 Å, where In had 4 P at 2.54 Å. At a charge of −2, with three unpaired electrons and 81% of the atoms' spin on one Ru, it has 4 P at 2.35 Å, where In had 4 P at 2.54 Å. At a charge of 0, with one unpaired electron and 83% of the atoms' spin on one Ru, it has 4 P at 2.32 Å, where In had 4 P at 2.54 Å. At a charge of +1, it has 4 P at 2.30 Å, where In had 4 P at 2.54 Å.", "These energies put the crystal 14 meV per atom above its competing phases of other formulas, which is within the functional's error, so it is taken as level with them, which narrows the chemical potentials' range or fixes them.", "At a charge of +1 the defect can capture an electron from the conduction-band bottom, which frees 1.33 eV. The atoms then move, by 2.5 amu^½ Å in mass-weighted distance, and give 0.23 eV to phonons, so the emission peaks at 1.10 eV. Of that relaxation, 0.05 eV is the correction for the cell's size, mostly for the ions' polarisation beyond it. The motion and its forces are only those within the cell. By the forces that set off that motion, the phonons' mean energy is 34 meV, and so the Huang–Rhys factor is 6.6. That makes the band 0.21 eV wide at half its height in the cold, and 0.27 eV at 300 K. The two states' parabolas cross 1.3 eV up, which is the classical barrier to capture without light. Any error in HSE06's gap passes into these energies. Stiff modes rule the phonons' mean energy, so the Huang–Rhys factor is a lower bound. This isn't the light of a transition within Ru's own d or f shells, which wasn't calculated. In our tests of an earlier version of this method in GaN, emission peaks were 0.15 to 0.9 eV too low, or 4 to 26% of its gap.", "Where Ru has a partly filled d or f shell, its levels are less sure, since r²SCAN misplaces such a shell. The spin isn't settled, since in the first supercell, with no unpaired electrons the charge of −1 lies only about 0.01 eV higher than with two; and with one unpaired electron the charge of −2 lies only about 0.03 eV higher than with three. That near the conduction-band bottom, and at so high a charge, (−1/−2) may not lie in the gap at all, given the error of the correction for the cell's size.", "These numbers aren't settled, and are only for information. With the Fermi level at the valence-band top, the formation energy came out at 2.44 eV at a charge of +3.", "The size correction reaches 1.7 eV in the first supercell, so the energy at a charge of −3 is less sure.", "The chemical potentials rest on energies at 0 K in r²SCAN, by our DFT code, of the elements, the host and any competing phases, each relaxed within its symmetry and searched for lower magnetic states in small cells. Those phases were picked from lists of known and predicted crystals by earlier calculations and learned potentials' estimates, so one may have been missed. Unmeasured cells that seem to be only the host with a little of the guest weren't counted."], "on HSE06": ["Our DFT code then relaxed the perfect cell and nine of the defect's structures in HSE06, on the same lattice. The perfect cell's atoms hardly moved. The valence-band top and the gap of 2.27 eV are HSE06's by our DFT code for the crystal's own cell, whose atoms were relaxed likewise, but on a k-mesh and with its symmetry kept. That hardly changed the gap.", "At each structure's end our DFT code searched for a lower electronic state, with the net spin free. The atoms were held in that search, so it can miss a state that is lower only once they have moved. For the states that count it found none more than 0.03 eV lower.", "With r²SCAN, VASP also relaxed the states that are stable or nearly so in a larger supercell, of 96 atoms whose images lie 13.9 Å apart, and corrected them likewise. That changed their energies by −0.03 eV at +2, +0.12 eV at +1, +0.17 eV at 0, +0.10 eV at −1 and 0.00 eV at −2. HSE06 wasn't run in that cell, and its energies at those charges are given the same changes. Any other charge takes the change of the nearest one that was repeated.", "As the Fermi level rises through the gap, the defect's charge goes from +1 to 0, then −1, then −2. (+1/0) lies 0.81 eV above the valence-band top and 1.45 eV below the conduction-band bottom. (0/−1) lies 1.43 eV above the valence-band top and 0.84 eV below the conduction-band bottom. (−1/−2) lies 2.04 eV above the valence-band top and 0.23 eV below the conduction-band bottom.", "Counting from the valence-band top, the study from r²SCAN's energies, in the same gap, has (+1/0) at 0.94 eV; (0/−1) at 1.53 eV; (−1/−2) at 2.11 eV.", "At a charge of −1, with two unpaired electrons and 60% of the atoms' spin on one Ru, it has 4 P at 2.31 to 2.38 Å, where In had 4 P at 2.54 Å. At a charge of 0, with one unpaired electron and 61% of the atoms' spin on one Ru, it has 4 P at 2.32 Å, where In had 4 P at 2.54 Å. At a charge of −2, with three unpaired electrons and 60% of the atoms' spin on one Ru, it has 4 P at 2.36 Å, where In had 4 P at 2.54 Å. At a charge of +1, it has 4 P at 2.29 Å, where In had 4 P at 2.54 Å.", "The defect's own relaxation in HSE06 gained 0.04 eV at +3, 0.01 eV at +2, 0.01 eV at +1, 0.01 eV at 0, 0.01 eV at −1, 0.02 eV at −2 and 0.01 eV at −3.", "At a charge of −1 the defect can capture a hole from the valence-band top, which frees 1.43 eV. The atoms then move, by 1.7 amu^½ Å in mass-weighted distance, and give 0.19 eV to phonons, so the emission peaks at 1.24 eV. Of that relaxation, 0.05 eV is the correction for the cell's size, mostly for the ions' polarisation beyond it. The motion and its forces are only those within the cell. By the forces that set off that motion, the phonons' mean energy is 37 meV, and so the Huang–Rhys factor is 5.0. That makes the band 0.20 eV wide at half its height in the cold, and 0.25 eV at 300 K. The two states' parabolas cross 2.1 eV up, which is the classical barrier to capture without light. Any error in HSE06's gap passes into these energies. Stiff modes rule the phonons' mean energy, so the Huang–Rhys factor is a lower bound. This isn't the light of a transition within Ru's own d or f shells, which wasn't calculated. This hybrid's light, as it's calculated here, wasn't checked against measurement.", "Where Ru has a partly filled d or f shell, its levels are less sure, since its starting structures and spins come from semilocal functionals, and a hybrid too can misplace such a shell. That near the conduction-band bottom, and at so high a charge, (−1/−2) may not lie in the gap at all, given the error of the correction for the cell's size."], "on DD-RSH-CAM": ["Our DFT code then relaxed the perfect cell and nine of the defect's structures in DD-RSH-CAM, on the same lattice. The perfect cell's atoms moved by up to 0.01 Å, which gained 0.00 eV, and the defect's structures were given the same moves beforehand. The valence-band top and the gap of 2.38 eV are DD-RSH-CAM's by our DFT code for the crystal's own cell, whose atoms were relaxed likewise, but on a k-mesh and with its symmetry kept. That hardly changed the gap. DD-RSH-CAM's share of exact exchange falls from 100% at short range to 12% at long range, which is the inverse of the crystal's electronic permittivity, and is half way between at 0.4 Å.", "At each structure's end our DFT code searched for a lower electronic state, with the net spin free. The atoms were held in that search, so it can miss a state that is lower only once they have moved. At a charge of +3 it found a state 0.06 eV lower, with a net moment of 2.0 μB, which isn't counted, since a carrier is in a band or a wide orbital there, which gains too much by exchange with itself in so small a cell.", "With r²SCAN, VASP also relaxed the states that are stable or nearly so in a larger supercell, of 96 atoms whose images lie 13.9 Å apart, and corrected them likewise. That changed their energies by −0.03 eV at +2, +0.12 eV at +1, +0.17 eV at 0, +0.10 eV at −1 and 0.00 eV at −2. DD-RSH-CAM wasn't run in that cell, and its energies at those charges are given the same changes. Any other charge takes the change of the nearest one that was repeated.", "As the Fermi level rises through the gap, the defect's charge goes from +1 to 0, then −1, then −2. (+1/0) lies 0.84 eV above the valence-band top and 1.54 eV below the conduction-band bottom. (0/−1) lies 1.42 eV above the valence-band top and 0.95 eV below the conduction-band bottom. (−1/−2) lies 2.03 eV above the valence-band top and 0.34 eV below the conduction-band bottom.", "Counting from the valence-band top, the study from r²SCAN's energies, in HSE06's gap of 2.3 eV, has (+1/0) at 0.94 eV; (0/−1) at 1.53 eV; (−1/−2) at 2.11 eV. That puts (+1/0) 1.33 eV, (0/−1) 0.74 eV and (−1/−2) 0.16 eV below HSE06's conduction-band bottom.", "At a charge of −1, with two unpaired electrons and 68% of the atoms' spin on one Ru, it has 4 P at 2.31 to 2.39 Å, where In had 4 P at 2.54 Å. At a charge of 0, with one unpaired electron and 72% of the atoms' spin on one Ru, it has 4 P at 2.32 Å, where In had 4 P at 2.54 Å. At a charge of −2, with three unpaired electrons and 66% of the atoms' spin on one Ru, it has 4 P at 2.38 Å, where In had 4 P at 2.54 Å. At a charge of +1, it has 4 P at 2.28 Å, where In had 4 P at 2.54 Å.", "The defect's own relaxation in DD-RSH-CAM gained 0.04 eV at +3, 0.02 eV at +2, 0.01 eV at +1, 0.01 eV at 0, 0.02 eV at −1, 0.04 eV at −2 and 0.03 eV at −3.", "At a charge of −1 the defect can capture a hole from the valence-band top, which frees 1.42 eV. The atoms then move, by 1.8 amu^½ Å in mass-weighted distance, and give 0.20 eV to phonons, so the emission peaks at 1.22 eV. Of that relaxation, 0.05 eV is the correction for the cell's size, mostly for the ions' polarisation beyond it. The motion and its forces are only those within the cell. By the forces that set off that motion, the phonons' mean energy is 37 meV, and so the Huang–Rhys factor is 5.4. That makes the band 0.20 eV wide at half its height in the cold, and 0.26 eV at 300 K. The two states' parabolas cross 1.9 eV up, which is the classical barrier to capture without light. Any error in DD-RSH-CAM's gap passes into these energies. Stiff modes rule the phonons' mean energy, so the Huang–Rhys factor is a lower bound. This isn't the light of a transition within Ru's own d or f shells, which wasn't calculated. This hybrid's light, as it's calculated here, wasn't checked against measurement.", "Where Ru has a partly filled d or f shell, its levels are less sure, since its starting structures and spins come from semilocal functionals, and a hybrid too can misplace such a shell."]}, "run_times": ["HSE06 single point, with a search for lower states, in our DFT code, 2 runs (48 atoms): 165 to 249 s each on 8 vCPUs (Intel Xeon).", "HSE06 relaxation, with a search for lower states, in our DFT code, 10 runs (48 atoms): 144 to 1,827 s each on 8 vCPUs (AMD EPYC, Intel Xeon).", "HSE06 band edges of the host in our DFT code, 2 runs (4 atoms): 5 to 6 s each on 16 vCPUs (AMD EPYC).", "HSE06 relaxation of the host's own cell in our DFT code (4 atoms): 10 s on 8 vCPUs (Intel Xeon).", "DD-RSH-CAM single point, with a search for lower states, in our DFT code, 2 runs (48 atoms): 265 to 591 s each on 8 vCPUs (Intel Xeon).", "DD-RSH-CAM relaxation, with a search for lower states, in our DFT code, 10 runs (48 atoms): 183 to 1,426 s each on 8 vCPUs (AMD EPYC, Intel Xeon).", "DD-RSH-CAM band edges of the host in our DFT code, 2 runs (4 atoms): 6 to 7 s each on 16 vCPUs (AMD EPYC).", "DD-RSH-CAM relaxation of the host's own cell in our DFT code (4 atoms): 28 s on 8 vCPUs (Intel Xeon).", "HSE06 single point of a reference in our DFT code, 2 runs (1 to 2 atoms): 24 to 35 s each on 8 vCPUs (AMD EPYC).", "r²SCAN single point, with a search for lower states, in our DFT code, 5 runs (48 atoms): 27 to 121 s each on 8 vCPUs (AMD EPYC, Intel Xeon).", "r²SCAN single point of a reference in our DFT code, 2 runs (1 to 2 atoms): 6 to 12 s each on 8 vCPUs (AMD EPYC, Intel Xeon).", "G₀W₀ of the host in our DFT code (4 atoms): 7 s on 16 vCPUs (AMD EPYC).", "G₀W₀ of a doped supercell in our DFT code (48 atoms): 76 s on 16 vCPUs (Intel Xeon)."]}